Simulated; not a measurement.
{"formula": "LaNi2B2C", "space_group": "I4/mmm", "property": "vacancy", "of": {"defect": "Ni vacancy", "charge": 0}, "method": {"name": "r²SCAN supercell, relaxed in a fixed cell", "program": "dft", "known_error": "In 25 pure metals the vacancy's energy was 0.3 eV from the measured one on average and up to 1.1 eV off; no alloy or metallic compound was checked, and of magnetic compounds only two oxides, whose O vacancies were 0.3 and 0.9 eV too high."}, "notes": ["It is in a supercell of 54 atoms that repeats every 9.4 Å.", "In the compound the chemical potential of Ni is at most its element's, and wherever it is lower, the vacancy costs less by as much."], "values": {"formation_energy_with_its_atom_put_in_its_element_eV": 1.44, "the_same_with_no_atom_moved_eV": 1.82, "element_as": "ferromagnetic fcc Ni (space group Fm-3m)", "change_of_net_moment_muB": 0.0}, "structure": {"cell": {"a": 3.779, "c": 9.775}, "sites": [["La", "2a", 0, 0, 0], ["Ni", "4d", 0, 0.5, 0.25], ["B", "4e", 0, 0, 0.3475], ["C", "2b", 0, 0, 0.5]], "relaxed_in": "r²SCAN", "starting_structure": "a calculated one from the Materials Project"}, "ground_state": {"method": "r²SCAN", "program": "dft", "energy_above_hull_meV_per_atom": 3, "magnetic_order": "none"}, "notes_on_the_results": {"notes": ["Relaxing moves the nearest atoms: 4 B by 0.07 Å outwards.", "A learned potential (PET-OMat) gave DFT its first guess, and found no other low minimum by pushing the atoms around this vacancy."]}, "run_times": {"this_property": ["The learned potential PET-OMat, relaxations of a supercell with a vacancy (53 atoms, 1 defect position): 33 s on 16 vCPUs (AMD EPYC).", "r²SCAN relaxation in a fixed cell, 2 runs (3×3×3 k-mesh): 19 s (53 atoms, 5 steps) and 23 s (54 atoms, 4 steps) on 16 vCPUs (AMD EPYC).", "r²SCAN single point, 3 runs (53 atoms): from 31 s (3×3×3 k-mesh, spin-polarised) to 53 s (6×6×6 k-mesh) on 16 vCPUs (AMD EPYC), summing to 1.9 min.", "r²SCAN single point, 3 runs: from 6 s (6 atoms, 243 k-points) to 36 s (53 atoms, 3×3×3 k-mesh) on 4 vCPUs (AMD EPYC), summing to 53 s.", "Together these used 54 vCPU-minutes.", "Its runs, timed or not, include those on the perfect crystal, but not any shared ones behind its element's energy."]}}